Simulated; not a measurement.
{"formula": "Ti6RhPt5", "space_group": "C2/m", "property": "magnetic ground state among collinear orders", "method": {"name": "r²SCAN", "program": "dft", "known_error": "On metals with no moment on V to Ni or in an f shell in our tests, it told rightly whether a magnet has a net moment or is an antiferromagnet in 4 of 7, gave moments to 7 of 18 that have no magnetic order, and made weak magnets' moments several times too large. Its competing phases and elements may have used any of our builds. Put on one zero, their energies agreed within 0.13 meV per atom in nine of ten, but about one magnetic run in fifty ended in another state."}, "notes": ["The moments are spins alone, and a site's is that within a sphere whose radius is about 0.4 of its atom's shortest bond.", "A label such as Ti1 counts that element's sites, in the structure's order.", "The values with spin–orbit coupling rest on a further run, with no atom moved and the spins started along c. All the others leave it out.", "r²SCAN can give a metal moments that are too large, or that the real one lacks, and can choose the wrong order."], "caution": "Some of these results are doubtful; see the notes after them.", "structure": {"cell": {"a": 13.646, "b": 5.656, "c": 4.751, "beta": 92.58}, "sites": [["Ti", "4g", 0, 0.248, 0], ["Ti", "8j", 0.1655, 0.2489, 0.6627], ["Rh", "2c", 0, 0, 0.5], ["Pt", "2d", 0, 0.5, 0.5], ["Pt", "4i", 0.1666, 0, 0.1644], ["Pt", "4i", 0.3338, 0, 0.8347]], "relaxed_in": "r²SCAN", "starting_structure": "a calculated one from the Alexandria database"}, "values": {"magnetic_order": "antiferromagnetic", "kind_of_order_is_decided_in_this_method": true, "net_moment_μB_per_formula_unit": 0.0, "site_moments_μB": {"Ti1": [0.55, -0.55], "Ti2": [0.58, -0.58]}, "with_spin_orbit": {"sizes_of_spin_moments_μB": {"Ti": 0.56}}, "without_it_on_the_same_k_points": {"sizes_of_spin_moments_μB": {"Ti": 0.57}}, "list_of_orders": [{"order": "the ground state's order (spins opposed in none of the Ti1–Ti1 pairs at 2.80 Å, none of the Ti1–Ti2 pairs at 2.82 Å, none of the Ti2–Ti2 pairs at 2.84 Å and all of the Ti1–Ti2 pairs at 3.80 Å)", "energy_meV_per_magnetic_atom": -11.7}, {"order": "spins opposed in none of the Ti1–Ti1 pairs at 2.80 Å, none of the Ti1–Ti2 pairs at 2.82 Å, half of the Ti2–Ti2 pairs at 2.84 Å and all of the Ti1–Ti2 pairs at 3.80 Å", "energy_meV_per_magnetic_atom": -0.1}, {"order": "parallel spins", "energy_meV_per_magnetic_atom": 0}, {"order": "spins opposed in all of the Ti1–Ti1 pairs at 2.80 Å, half of the Ti1–Ti2 pairs at 2.82 Å, half of the Ti2–Ti2 pairs at 2.84 Å and half of the Ti1–Ti2 pairs at 3.80 Å (0.2 to 0.5 μB on Ti)", "energy_meV_per_magnetic_atom": 24}]}, "ground_state": {"method": "r²SCAN", "program": "dft", "energy_above_hull_meV_per_atom": 18}, "notes_on_the_results": {"notes": ["By their coarse meshes of k-points, the list's energies can be several meV off.", "Spins are parallel out to 2.85 Å, and opposed in all of the Ti1–Ti2 pairs at 3.79 Å and in all of the Ti2–Ti2 pairs at 3.86 Å.", "This is the lowest state found from 27 collinear starts. The list's distances and energies, per Ti, are from rougher runs with fewer k-points, on the structure relaxed from parallel spins. With the two compared states relaxed and with the full k-points, this state lies 11.5 meV per Ti below parallel spins. The list leaves out further states, from +2.4 up."]}}